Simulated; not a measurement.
{"series": "the O vacancy in a stack of orthorhombic Hf₀.₅Zr₀.₅O₂(100) on amorphous Al₂O₃, by its depth at interface 2, orthorhombic Hf₀.₅Zr₀.₅O₂(100) over amorphous Al₂O₃", "what_changes": "its depth, and with it the local bonds and strain, and the potential of any built-in field, which in a glass is an accident of this small cell", "about": "These values are gathered from the members' own records, and the series may have further members that aren't given here. A pair of members is compared in the methods that have both. The methods disagree on it if two put it in opposite orders, each by more than any stated margin, and it's otherwise too close to tell if one is within that margin. Signs are counted likewise. A percentage is null where the mean size is within the margin. Agreement between methods doesn't show that they're right.", "quantities": [{"quantity": "the level +2/+1, in eV over the valence edge of orthorhombic Hf₀.₅Zr₀.₅O₂", "methods_and_checks": ["Plane-wave PAW DFT, with waves that fade out about a cutoff of 510 eV and end at 561, the one k-point (¼, ¼, ¼) and 0.01 eV of Gaussian smearing. The meta-GGA r²SCAN and the screened hybrid HSE06 each relaxed all the atoms, at a fixed lattice. Each cell is a periodic stack of 200 to 350 atoms or so, and a charge's images are corrected for in a model of layered dielectrics. Each charge has the lowest form that a search found near that site with the charge kept at the defect. Where a level lies outside the stack's gap, one of its charges is only metastable, and may lie several eV over a form that gives its carrier to the bands. A layer's band edges are calculated apart, in the same functional on a k-mesh, and lined up by the potential at its inner atoms. They are the bulk material's, and lack a thin layer's confinement, though a monolayer's are those of the lone sheet. A crystal's have r²SCAN's shift from spin–orbit coupling, which nothing else has, and a glass's lie in the tails of its bands. Against 10 measured levels of dangling bonds at Si and SiC under SiO₂, HSE06 was 0.58 eV off on average (28% of the gap). That failed our check, as it did no better between like cases than predicting no change. On Si its +1/0 levels were on average 0.31 eV too low (28%), and its 0/−1 levels 0.13 eV too high (12%). On SiC those of a C adatom over a second-layer C, which may not be the measured centre, were 2.01 eV too high (62%). Against 46 measured levels of main-group defects in bulk crystals, placed in the middle of such stacks' channels, HSE06 gave a value for 43, and was 0.13 eV off on average (7% of the gap). That missed our marks, but beat predicting no change between like cases. Against 24 measured levels of transition metals placed likewise, HSE06 was 0.18 eV off on average (13% of the gap). That passed our check. Against 9 measured levels in insulators, which are less surely assigned, HSE06 gave a value for 7, and was 0.54 eV off on average (8% of the insulator's calculated gap), mostly too low. That missed our marks, but beat predicting no change between like cases. Against 36 measured valence offsets at insulators, HSE06 was 0.73 eV off on average (36% of their size), mostly too low. That missed our marks, but beat predicting no change between like cases. HSE06's isotropic hyperfine couplings were a median of 22% from 9 measured ones. That missed our marks, but beat predicting no change between like cases. No vacancy was annealed. An ionic glass can close up around an ionised one, so charge +2 may reach lower forms, which would raise its levels. In two bulk cells of amorphous IGZO, anneals gained 0.5 to 0.9 eV, though much of that may have been the glass's own ageing."], "members": [{"member": "5.1 Å into the amorphous Al₂O₃ from interface 2, orthorhombic Hf₀.₅Zr₀.₅O₂(100) over amorphous Al₂O₃ (at O226, which was bonded to three Al)", "note": "In HSE06 these two charges are never the lowest together.", "HSE06": 3.42, "HISS": 4.09, "TASK": 2.64, "r²SCAN": 2.43}, {"member": "3.9 Å into the amorphous Al₂O₃ from interface 2, orthorhombic Hf₀.₅Zr₀.₅O₂(100) over amorphous Al₂O₃ (at O229, which was bonded to three Al)", "note": "In HSE06 these two charges are never the lowest together. In r²SCAN charge +2 lies 0.44 eV lower, by its relaxation alone, once the defect has moved to a site nearby, which isn't counted here. In HSE06 these atoms have left their sites in the clean stack, by up to 1.8 Å: in charge +2, Al191. The energies and levels of such a charge include that rearrangement. In HSE06's charge +2 the stack has rebonded well beyond the defect, and an atom over 5 Å away has moved by over 1 Å. Its energy and levels include that rearrangement. In a cell of twice the area, charge 0 relaxed to other bonds, which is part of its change there. In HSE06's charge +2 the atoms that have moved or rebonded reach nearly or right across the cell, so that form may need its own periodic images. ", "HSE06": 5.11, "HISS": 5.93, "TASK": 4.26, "r²SCAN": 4.06}, {"member": "2.9 Å into the amorphous Al₂O₃ from interface 2, orthorhombic Hf₀.₅Zr₀.₅O₂(100) over amorphous Al₂O₃ (at O208, which was bonded to three Al)", "note": "In HSE06 these two charges are never the lowest together.", "HSE06": 5.62, "HISS": 6.38, "TASK": 5.81, "r²SCAN": 4.86}, {"member": "1.9 Å into the amorphous Al₂O₃ from interface 2, orthorhombic Hf₀.₅Zr₀.₅O₂(100) over amorphous Al₂O₃ (at O259, which was bonded to three Al)", "note": "In HSE06 these two charges are never the lowest together. In HSE06's charge +1 and 0 the atoms that have moved or rebonded reach nearly or right across the cell, so that form may need its own periodic images. ", "HSE06": 4.67, "HISS": 5.34, "TASK": 4.03, "r²SCAN": 3.73}, {"member": "1.0 Å into the amorphous Al₂O₃ from interface 2, orthorhombic Hf₀.₅Zr₀.₅O₂(100) over amorphous Al₂O₃ (at O148, which was bonded to two Al and one Zr)", "HSE06": 3.38, "HISS": 4.02, "TASK": 2.96, "r²SCAN": 2.54}, {"member": "0.1 Å into the amorphous Al₂O₃ from interface 2, orthorhombic Hf₀.₅Zr₀.₅O₂(100) over amorphous Al₂O₃ (at O246, which was bonded to two Al, one Hf and one Zr)", "note": "In HSE06 these two charges are never the lowest together. In charge 0 the atoms ended in different forms in HSE06 and r²SCAN, so part of their difference is one of structure.", "HSE06": 4.41, "HISS": 5.12, "TASK": 4.06, "r²SCAN": 3.58}, {"member": "0.1 Å into the orthorhombic Hf₀.₅Zr₀.₅O₂ from interface 2, orthorhombic Hf₀.₅Zr₀.₅O₂(100) over amorphous Al₂O₃ (at O142, which was bonded to one Al, one Hf and one Zr)", "note": "In HSE06 these two charges are never the lowest together.", "HSE06": 4.63, "HISS": 5.33, "TASK": 4.25, "r²SCAN": 3.77}, {"member": "2.1 Å into the orthorhombic Hf₀.₅Zr₀.₅O₂ from interface 2, orthorhombic Hf₀.₅Zr₀.₅O₂(100) over amorphous Al₂O₃ (at O121, which was bonded to two Zr and one Hf)", "HSE06": 3.57, "HISS": 4.2, "TASK": 3.0, "r²SCAN": 2.72}, {"member": "2.8 Å into the orthorhombic Hf₀.₅Zr₀.₅O₂ from interface 2, orthorhombic Hf₀.₅Zr₀.₅O₂(100) over amorphous Al₂O₃ (at O105, which was bonded to two Hf and two Zr)", "HSE06": 3.81, "HISS": 4.44, "TASK": 3.37, "r²SCAN": 3.01}, {"member": "4.6 Å into the orthorhombic Hf₀.₅Zr₀.₅O₂ from interface 2, orthorhombic Hf₀.₅Zr₀.₅O₂(100) over amorphous Al₂O₃ (at O87, which was bonded to two Zr and one Hf)", "HSE06": 3.6, "HISS": 4.18, "TASK": 3.17, "r²SCAN": 2.79}, {"member": "5.8 Å into the orthorhombic Hf₀.₅Zr₀.₅O₂ from interface 2, orthorhombic Hf₀.₅Zr₀.₅O₂(100) over amorphous Al₂O₃ (at O59, which was bonded to two Hf and one Zr)", "HSE06": 3.73, "HISS": 4.33, "TASK": 3.31, "r²SCAN": 2.94}], "agreement": {"margin": 0.05, "HISS against HSE06": {"on_each_member's_sign": {"agree": 11, "disagree": 0}, "on_each_pair's_order": {"agree": 52, "disagree": 0, "too_close_to_tell": 3}, "mean_difference": 0.674, "mean_absolute_difference_as_percent_of_the_mean_size": 16.1, "mean_absolute_difference_in_changes_between_members_as_percent_of_their_mean_size": 9.4}, "TASK against HSE06": {"on_each_member's_sign": {"agree": 11, "disagree": 0}, "on_each_pair's_order": {"agree": 49, "disagree": 0, "too_close_to_tell": 6}, "mean_difference": -0.463, "mean_absolute_difference_as_percent_of_the_mean_size": 11.9, "mean_absolute_difference_in_changes_between_members_as_percent_of_their_mean_size": 33.4}, "r²SCAN against HSE06": {"on_each_member's_sign": {"agree": 11, "disagree": 0}, "on_each_pair's_order": {"agree": 52, "disagree": 0, "too_close_to_tell": 3}, "mean_difference": -0.865, "mean_absolute_difference_as_percent_of_the_mean_size": 20.7, "mean_absolute_difference_in_changes_between_members_as_percent_of_their_mean_size": 11.6}}}, {"quantity": "the level +2/0, in eV over the valence edge of orthorhombic Hf₀.₅Zr₀.₅O₂", "methods_and_checks": ["Plane-wave PAW DFT, with waves that fade out about a cutoff of 510 eV and end at 561, the one k-point (¼, ¼, ¼) and 0.01 eV of Gaussian smearing. The meta-GGA r²SCAN and the screened hybrid HSE06 each relaxed all the atoms, at a fixed lattice. Each cell is a periodic stack of 200 to 350 atoms or so, and a charge's images are corrected for in a model of layered dielectrics. Each charge has the lowest form that a search found near that site with the charge kept at the defect. Where a level lies outside the stack's gap, one of its charges is only metastable, and may lie several eV over a form that gives its carrier to the bands. A layer's band edges are calculated apart, in the same functional on a k-mesh, and lined up by the potential at its inner atoms. They are the bulk material's, and lack a thin layer's confinement, though a monolayer's are those of the lone sheet. A crystal's have r²SCAN's shift from spin–orbit coupling, which nothing else has, and a glass's lie in the tails of its bands. Against 10 measured levels of dangling bonds at Si and SiC under SiO₂, HSE06 was 0.58 eV off on average (28% of the gap). That failed our check, as it did no better between like cases than predicting no change. On Si its +1/0 levels were on average 0.31 eV too low (28%), and its 0/−1 levels 0.13 eV too high (12%). On SiC those of a C adatom over a second-layer C, which may not be the measured centre, were 2.01 eV too high (62%). Against 46 measured levels of main-group defects in bulk crystals, placed in the middle of such stacks' channels, HSE06 gave a value for 43, and was 0.13 eV off on average (7% of the gap). That missed our marks, but beat predicting no change between like cases. Against 24 measured levels of transition metals placed likewise, HSE06 was 0.18 eV off on average (13% of the gap). That passed our check. Against 9 measured levels in insulators, which are less surely assigned, HSE06 gave a value for 7, and was 0.54 eV off on average (8% of the insulator's calculated gap), mostly too low. That missed our marks, but beat predicting no change between like cases. Against 36 measured valence offsets at insulators, HSE06 was 0.73 eV off on average (36% of their size), mostly too low. That missed our marks, but beat predicting no change between like cases. HSE06's isotropic hyperfine couplings were a median of 22% from 9 measured ones. That missed our marks, but beat predicting no change between like cases. No vacancy was annealed. An ionic glass can close up around an ionised one, so charge +2 may reach lower forms, which would raise its levels. In two bulk cells of amorphous IGZO, anneals gained 0.5 to 0.9 eV, though much of that may have been the glass's own ageing."], "members": [{"member": "5.1 Å into the amorphous Al₂O₃ from interface 2, orthorhombic Hf₀.₅Zr₀.₅O₂(100) over amorphous Al₂O₃ (at O226, which was bonded to three Al)", "HSE06": 3.31, "HISS": 4.02, "TASK": 2.69, "r²SCAN": 2.45}, {"member": "3.9 Å into the amorphous Al₂O₃ from interface 2, orthorhombic Hf₀.₅Zr₀.₅O₂(100) over amorphous Al₂O₃ (at O229, which was bonded to three Al)", "note": "In r²SCAN charge +2 lies 0.44 eV lower, by its relaxation alone, once the defect has moved to a site nearby, which isn't counted here. In HSE06 these atoms have left their sites in the clean stack, by up to 1.8 Å: in charge +2, Al191. The energies and levels of such a charge include that rearrangement. In HSE06's charge +2 the stack has rebonded well beyond the defect, and an atom over 5 Å away has moved by over 1 Å. Its energy and levels include that rearrangement. In a cell of twice the area, charge 0 relaxed to other bonds, which is part of its change there. In HSE06's charge +2 the atoms that have moved or rebonded reach nearly or right across the cell, so that form may need its own periodic images. ", "HSE06": 4.28, "HISS": 5.07, "TASK": 3.64, "r²SCAN": 3.4}, {"member": "2.9 Å into the amorphous Al₂O₃ from interface 2, orthorhombic Hf₀.₅Zr₀.₅O₂(100) over amorphous Al₂O₃ (at O208, which was bonded to three Al)", "HSE06": 4.76, "HISS": 5.47, "TASK": 4.81, "r²SCAN": 4.07}, {"member": "1.9 Å into the amorphous Al₂O₃ from interface 2, orthorhombic Hf₀.₅Zr₀.₅O₂(100) over amorphous Al₂O₃ (at O259, which was bonded to three Al)", "note": "In HSE06's charge +1 and 0 the atoms that have moved or rebonded reach nearly or right across the cell, so that form may need its own periodic images. ", "HSE06": 3.84, "HISS": 4.53, "TASK": 3.38, "r²SCAN": 3.05}, {"member": "0.1 Å into the amorphous Al₂O₃ from interface 2, orthorhombic Hf₀.₅Zr₀.₅O₂(100) over amorphous Al₂O₃ (at O246, which was bonded to two Al, one Hf and one Zr)", "note": "In charge 0 the atoms ended in different forms in HSE06 and r²SCAN, so part of their difference is one of structure.", "HSE06": 4.23, "HISS": 4.95, "TASK": 3.98, "r²SCAN": 3.48}, {"member": "0.1 Å into the orthorhombic Hf₀.₅Zr₀.₅O₂ from interface 2, orthorhombic Hf₀.₅Zr₀.₅O₂(100) over amorphous Al₂O₃ (at O142, which was bonded to one Al, one Hf and one Zr)", "HSE06": 4.29, "HISS": 5.03, "TASK": 3.82, "r²SCAN": 3.5}], "agreement": {"margin": 0.05, "HISS against HSE06": {"on_each_member's_sign": {"agree": 6, "disagree": 0}, "on_each_pair's_order": {"agree": 13, "disagree": 0, "too_close_to_tell": 2}, "mean_difference": 0.727, "mean_absolute_difference_as_percent_of_the_mean_size": 17.6, "mean_absolute_difference_in_changes_between_members_as_percent_of_their_mean_size": 6.9}, "TASK against HSE06": {"on_each_member's_sign": {"agree": 6, "disagree": 0}, "on_each_pair's_order": {"agree": 12, "disagree": 1, "too_close_to_tell": 2}, "mean_difference": -0.398, "mean_absolute_difference_as_percent_of_the_mean_size": 10.1, "mean_absolute_difference_in_changes_between_members_as_percent_of_their_mean_size": 52.8}, "r²SCAN against HSE06": {"on_each_member's_sign": {"agree": 6, "disagree": 0}, "on_each_pair's_order": {"agree": 12, "disagree": 0, "too_close_to_tell": 3}, "mean_difference": -0.793, "mean_absolute_difference_as_percent_of_the_mean_size": 19.3, "mean_absolute_difference_in_changes_between_members_as_percent_of_their_mean_size": 14.8}}}, {"quantity": "the level +1/0, in eV over the valence edge of orthorhombic Hf₀.₅Zr₀.₅O₂", "methods_and_checks": ["Plane-wave PAW DFT, with waves that fade out about a cutoff of 510 eV and end at 561, the one k-point (¼, ¼, ¼) and 0.01 eV of Gaussian smearing. The meta-GGA r²SCAN and the screened hybrid HSE06 each relaxed all the atoms, at a fixed lattice. Each cell is a periodic stack of 200 to 350 atoms or so, and a charge's images are corrected for in a model of layered dielectrics. Each charge has the lowest form that a search found near that site with the charge kept at the defect. Where a level lies outside the stack's gap, one of its charges is only metastable, and may lie several eV over a form that gives its carrier to the bands. A layer's band edges are calculated apart, in the same functional on a k-mesh, and lined up by the potential at its inner atoms. They are the bulk material's, and lack a thin layer's confinement, though a monolayer's are those of the lone sheet. A crystal's have r²SCAN's shift from spin–orbit coupling, which nothing else has, and a glass's lie in the tails of its bands. Against 10 measured levels of dangling bonds at Si and SiC under SiO₂, HSE06 was 0.58 eV off on average (28% of the gap). That failed our check, as it did no better between like cases than predicting no change. On Si its +1/0 levels were on average 0.31 eV too low (28%), and its 0/−1 levels 0.13 eV too high (12%). On SiC those of a C adatom over a second-layer C, which may not be the measured centre, were 2.01 eV too high (62%). Against 46 measured levels of main-group defects in bulk crystals, placed in the middle of such stacks' channels, HSE06 gave a value for 43, and was 0.13 eV off on average (7% of the gap). That missed our marks, but beat predicting no change between like cases. Against 24 measured levels of transition metals placed likewise, HSE06 was 0.18 eV off on average (13% of the gap). That passed our check. Against 9 measured levels in insulators, which are less surely assigned, HSE06 gave a value for 7, and was 0.54 eV off on average (8% of the insulator's calculated gap), mostly too low. That missed our marks, but beat predicting no change between like cases. Against 36 measured valence offsets at insulators, HSE06 was 0.73 eV off on average (36% of their size), mostly too low. That missed our marks, but beat predicting no change between like cases. HSE06's isotropic hyperfine couplings were a median of 22% from 9 measured ones. That missed our marks, but beat predicting no change between like cases. No vacancy was annealed. An ionic glass can close up around an ionised one, so charge +2 may reach lower forms, which would raise its levels. In two bulk cells of amorphous IGZO, anneals gained 0.5 to 0.9 eV, though much of that may have been the glass's own ageing."], "members": [{"member": "5.1 Å into the amorphous Al₂O₃ from interface 2, orthorhombic Hf₀.₅Zr₀.₅O₂(100) over amorphous Al₂O₃ (at O226, which was bonded to three Al)", "note": "In HSE06 these two charges are never the lowest together.", "HSE06": 3.2, "HISS": 3.94, "TASK": 2.73, "r²SCAN": 2.47}, {"member": "3.9 Å into the amorphous Al₂O₃ from interface 2, orthorhombic Hf₀.₅Zr₀.₅O₂(100) over amorphous Al₂O₃ (at O229, which was bonded to three Al)", "note": "In HSE06 these two charges are never the lowest together. In r²SCAN charge +2 lies 0.44 eV lower, by its relaxation alone, once the defect has moved to a site nearby, which isn't counted here. In HSE06 these atoms have left their sites in the clean stack, by up to 1.8 Å: in charge +2, Al191. The energies and levels of such a charge include that rearrangement. In HSE06's charge +2 the stack has rebonded well beyond the defect, and an atom over 5 Å away has moved by over 1 Å. Its energy and levels include that rearrangement. In a cell of twice the area, charge 0 relaxed to other bonds, which is part of its change there. In HSE06's charge +2 the atoms that have moved or rebonded reach nearly or right across the cell, so that form may need its own periodic images. ", "HSE06": 3.45, "HISS": 4.2, "TASK": 3.03, "r²SCAN": 2.74}, {"member": "2.9 Å into the amorphous Al₂O₃ from interface 2, orthorhombic Hf₀.₅Zr₀.₅O₂(100) over amorphous Al₂O₃ (at O208, which was bonded to three Al)", "note": "In HSE06 these two charges are never the lowest together.", "HSE06": 3.9, "HISS": 4.55, "TASK": 3.81, "r²SCAN": 3.28}, {"member": "1.9 Å into the amorphous Al₂O₃ from interface 2, orthorhombic Hf₀.₅Zr₀.₅O₂(100) over amorphous Al₂O₃ (at O259, which was bonded to three Al)", "note": "In HSE06 these two charges are never the lowest together. In HSE06's charge +1 and 0 the atoms that have moved or rebonded reach nearly or right across the cell, so that form may need its own periodic images. ", "HSE06": 3.01, "HISS": 3.72, "TASK": 2.73, "r²SCAN": 2.38}, {"member": "1.0 Å into the amorphous Al₂O₃ from interface 2, orthorhombic Hf₀.₅Zr₀.₅O₂(100) over amorphous Al₂O₃ (at O148, which was bonded to two Al and one Zr)", "HSE06": 3.77, "HISS": 4.5, "TASK": 3.37, "r²SCAN": 3.02}, {"member": "0.1 Å into the amorphous Al₂O₃ from interface 2, orthorhombic Hf₀.₅Zr₀.₅O₂(100) over amorphous Al₂O₃ (at O246, which was bonded to two Al, one Hf and one Zr)", "note": "In HSE06 these two charges are never the lowest together. In charge 0 the atoms ended in different forms in HSE06 and r²SCAN, so part of their difference is one of structure.", "HSE06": 4.05, "HISS": 4.79, "TASK": 3.9, "r²SCAN": 3.38}, {"member": "0.1 Å into the orthorhombic Hf₀.₅Zr₀.₅O₂ from interface 2, orthorhombic Hf₀.₅Zr₀.₅O₂(100) over amorphous Al₂O₃ (at O142, which was bonded to one Al, one Hf and one Zr)", "note": "In HSE06 these two charges are never the lowest together.", "HSE06": 3.96, "HISS": 4.74, "TASK": 3.39, "r²SCAN": 3.22}, {"member": "2.1 Å into the orthorhombic Hf₀.₅Zr₀.₅O₂ from interface 2, orthorhombic Hf₀.₅Zr₀.₅O₂(100) over amorphous Al₂O₃ (at O121, which was bonded to two Zr and one Hf)", "HSE06": 3.93, "HISS": 4.59, "TASK": 3.59, "r²SCAN": 3.19}, {"member": "2.8 Å into the orthorhombic Hf₀.₅Zr₀.₅O₂ from interface 2, orthorhombic Hf₀.₅Zr₀.₅O₂(100) over amorphous Al₂O₃ (at O105, which was bonded to two Hf and two Zr)", "HSE06": 3.91, "HISS": 4.58, "TASK": 3.56, "r²SCAN": 3.17}, {"member": "4.6 Å into the orthorhombic Hf₀.₅Zr₀.₅O₂ from interface 2, orthorhombic Hf₀.₅Zr₀.₅O₂(100) over amorphous Al₂O₃ (at O87, which was bonded to two Zr and one Hf)", "HSE06": 4.09, "HISS": 4.74, "TASK": 3.72, "r²SCAN": 3.34}, {"member": "5.8 Å into the orthorhombic Hf₀.₅Zr₀.₅O₂ from interface 2, orthorhombic Hf₀.₅Zr₀.₅O₂(100) over amorphous Al₂O₃ (at O59, which was bonded to two Hf and one Zr)", "HSE06": 4.12, "HISS": 4.78, "TASK": 3.76, "r²SCAN": 3.38}], "agreement": {"margin": 0.05, "HISS against HSE06": {"on_each_member's_sign": {"agree": 11, "disagree": 0}, "on_each_pair's_order": {"agree": 43, "disagree": 0, "too_close_to_tell": 12}, "mean_difference": 0.704, "mean_absolute_difference_as_percent_of_the_mean_size": 18.7, "mean_absolute_difference_in_changes_between_members_as_percent_of_their_mean_size": 13.3}, "TASK against HSE06": {"on_each_member's_sign": {"agree": 11, "disagree": 0}, "on_each_pair's_order": {"agree": 42, "disagree": 3, "too_close_to_tell": 10}, "mean_difference": -0.345, "mean_absolute_difference_as_percent_of_the_mean_size": 9.2, "mean_absolute_difference_in_changes_between_members_as_percent_of_their_mean_size": 37.5}, "r²SCAN against HSE06": {"on_each_member's_sign": {"agree": 11, "disagree": 0}, "on_each_pair's_order": {"agree": 46, "disagree": 1, "too_close_to_tell": 8}, "mean_difference": -0.711, "mean_absolute_difference_as_percent_of_the_mean_size": 18.9, "mean_absolute_difference_in_changes_between_members_as_percent_of_their_mean_size": 12.5}}}, {"quantity": "the formation energy of charge +2, in eV, with atoms exchanged with their elements and the Fermi level at the valence edge of orthorhombic Hf₀.₅Zr₀.₅O₂", "methods_and_checks": ["Plane-wave PAW DFT, with waves that fade out about a cutoff of 510 eV and end at 561, the one k-point (¼, ¼, ¼) and 0.01 eV of Gaussian smearing. The meta-GGA r²SCAN and the screened hybrid HSE06 each relaxed all the atoms, at a fixed lattice. Each cell is a periodic stack of 200 to 350 atoms or so, and a charge's images are corrected for in a model of layered dielectrics. Each charge has the lowest form that a search found near that site with the charge kept at the defect. Where a level lies outside the stack's gap, one of its charges is only metastable, and may lie several eV over a form that gives its carrier to the bands. A layer's band edges are calculated apart, in the same functional on a k-mesh, and lined up by the potential at its inner atoms. They are the bulk material's, and lack a thin layer's confinement, though a monolayer's are those of the lone sheet. A crystal's have r²SCAN's shift from spin–orbit coupling, which nothing else has, and a glass's lie in the tails of its bands. Against 10 measured levels of dangling bonds at Si and SiC under SiO₂, HSE06 was 0.58 eV off on average (28% of the gap). That failed our check, as it did no better between like cases than predicting no change. On Si its +1/0 levels were on average 0.31 eV too low (28%), and its 0/−1 levels 0.13 eV too high (12%). On SiC those of a C adatom over a second-layer C, which may not be the measured centre, were 2.01 eV too high (62%). Against 46 measured levels of main-group defects in bulk crystals, placed in the middle of such stacks' channels, HSE06 gave a value for 43, and was 0.13 eV off on average (7% of the gap). That missed our marks, but beat predicting no change between like cases. Against 24 measured levels of transition metals placed likewise, HSE06 was 0.18 eV off on average (13% of the gap). That passed our check. Against 9 measured levels in insulators, which are less surely assigned, HSE06 gave a value for 7, and was 0.54 eV off on average (8% of the insulator's calculated gap), mostly too low. That missed our marks, but beat predicting no change between like cases. Against 36 measured valence offsets at insulators, HSE06 was 0.73 eV off on average (36% of their size), mostly too low. That missed our marks, but beat predicting no change between like cases. HSE06's isotropic hyperfine couplings were a median of 22% from 9 measured ones. That missed our marks, but beat predicting no change between like cases. No vacancy was annealed. An ionic glass can close up around an ionised one, so charge +2 may reach lower forms, which would raise its levels. In two bulk cells of amorphous IGZO, anneals gained 0.5 to 0.9 eV, though much of that may have been the glass's own ageing."], "members": [{"member": "5.1 Å into the amorphous Al₂O₃ from interface 2, orthorhombic Hf₀.₅Zr₀.₅O₂(100) over amorphous Al₂O₃ (at O226, which was bonded to three Al)", "HSE06": -0.18, "HISS": -1.12, "r²SCAN": 1.83}, {"member": "3.9 Å into the amorphous Al₂O₃ from interface 2, orthorhombic Hf₀.₅Zr₀.₅O₂(100) over amorphous Al₂O₃ (at O229, which was bonded to three Al)", "note": "In r²SCAN charge +2 lies 0.44 eV lower, by its relaxation alone, once the defect has moved to a site nearby, which isn't counted here. In HSE06 these atoms have left their sites in the clean stack, by up to 1.8 Å: in charge +2, Al191. The energies and levels of such a charge include that rearrangement. In HSE06's charge +2 the stack has rebonded well beyond the defect, and an atom over 5 Å away has moved by over 1 Å. Its energy and levels include that rearrangement. In a cell of twice the area, charge 0 relaxed to other bonds, which is part of its change there. In HSE06's charge +2 the atoms that have moved or rebonded reach nearly or right across the cell, so that form may need its own periodic images. ", "HSE06": -2.16, "HISS": -3.2, "r²SCAN": -0.1}, {"member": "2.9 Å into the amorphous Al₂O₃ from interface 2, orthorhombic Hf₀.₅Zr₀.₅O₂(100) over amorphous Al₂O₃ (at O208, which was bonded to three Al)", "HSE06": -3.74, "HISS": -4.82, "r²SCAN": -1.94}, {"member": "1.9 Å into the amorphous Al₂O₃ from interface 2, orthorhombic Hf₀.₅Zr₀.₅O₂(100) over amorphous Al₂O₃ (at O259, which was bonded to three Al)", "note": "In HSE06's charge +1 and 0 the atoms that have moved or rebonded reach nearly or right across the cell, so that form may need its own periodic images. ", "HSE06": -1.24, "HISS": -2.08}, {"member": "1.0 Å into the amorphous Al₂O₃ from interface 2, orthorhombic Hf₀.₅Zr₀.₅O₂(100) over amorphous Al₂O₃ (at O148, which was bonded to two Al and one Zr)", "HSE06": -0.8, "HISS": -1.7, "r²SCAN": 1.08}, {"member": "0.1 Å into the amorphous Al₂O₃ from interface 2, orthorhombic Hf₀.₅Zr₀.₅O₂(100) over amorphous Al₂O₃ (at O246, which was bonded to two Al, one Hf and one Zr)", "note": "In charge 0 the atoms ended in different forms in HSE06 and r²SCAN, so part of their difference is one of structure.", "HSE06": -2.66, "HISS": -3.6, "r²SCAN": -0.91}, {"member": "0.1 Å into the orthorhombic Hf₀.₅Zr₀.₅O₂ from interface 2, orthorhombic Hf₀.₅Zr₀.₅O₂(100) over amorphous Al₂O₃ (at O142, which was bonded to one Al, one Hf and one Zr)", "HSE06": -2.25, "HISS": -3.22, "r²SCAN": -0.36}, {"member": "2.1 Å into the orthorhombic Hf₀.₅Zr₀.₅O₂ from interface 2, orthorhombic Hf₀.₅Zr₀.₅O₂(100) over amorphous Al₂O₃ (at O121, which was bonded to two Zr and one Hf)", "HSE06": -1.36, "HISS": -2.23}, {"member": "2.8 Å into the orthorhombic Hf₀.₅Zr₀.₅O₂ from interface 2, orthorhombic Hf₀.₅Zr₀.₅O₂(100) over amorphous Al₂O₃ (at O105, which was bonded to two Hf and two Zr)", "HSE06": -1.69, "HISS": -2.54, "r²SCAN": 0.09}, {"member": "4.6 Å into the orthorhombic Hf₀.₅Zr₀.₅O₂ from interface 2, orthorhombic Hf₀.₅Zr₀.₅O₂(100) over amorphous Al₂O₃ (at O87, which was bonded to two Zr and one Hf)", "HSE06": -1.2, "HISS": -2.0, "r²SCAN": 0.61}, {"member": "5.8 Å into the orthorhombic Hf₀.₅Zr₀.₅O₂ from interface 2, orthorhombic Hf₀.₅Zr₀.₅O₂(100) over amorphous Al₂O₃ (at O59, which was bonded to two Hf and one Zr)", "HSE06": -1.37, "HISS": -2.2, "r²SCAN": 0.43}]}, {"quantity": "the formation energy of charge +1, in eV, with atoms exchanged with their elements and the Fermi level at the valence edge of orthorhombic Hf₀.₅Zr₀.₅O₂", "methods_and_checks": ["Plane-wave PAW DFT, with waves that fade out about a cutoff of 510 eV and end at 561, the one k-point (¼, ¼, ¼) and 0.01 eV of Gaussian smearing. The meta-GGA r²SCAN and the screened hybrid HSE06 each relaxed all the atoms, at a fixed lattice. Each cell is a periodic stack of 200 to 350 atoms or so, and a charge's images are corrected for in a model of layered dielectrics. Each charge has the lowest form that a search found near that site with the charge kept at the defect. Where a level lies outside the stack's gap, one of its charges is only metastable, and may lie several eV over a form that gives its carrier to the bands. A layer's band edges are calculated apart, in the same functional on a k-mesh, and lined up by the potential at its inner atoms. They are the bulk material's, and lack a thin layer's confinement, though a monolayer's are those of the lone sheet. A crystal's have r²SCAN's shift from spin–orbit coupling, which nothing else has, and a glass's lie in the tails of its bands. Against 10 measured levels of dangling bonds at Si and SiC under SiO₂, HSE06 was 0.58 eV off on average (28% of the gap). That failed our check, as it did no better between like cases than predicting no change. On Si its +1/0 levels were on average 0.31 eV too low (28%), and its 0/−1 levels 0.13 eV too high (12%). On SiC those of a C adatom over a second-layer C, which may not be the measured centre, were 2.01 eV too high (62%). Against 46 measured levels of main-group defects in bulk crystals, placed in the middle of such stacks' channels, HSE06 gave a value for 43, and was 0.13 eV off on average (7% of the gap). That missed our marks, but beat predicting no change between like cases. Against 24 measured levels of transition metals placed likewise, HSE06 was 0.18 eV off on average (13% of the gap). That passed our check. Against 9 measured levels in insulators, which are less surely assigned, HSE06 gave a value for 7, and was 0.54 eV off on average (8% of the insulator's calculated gap), mostly too low. That missed our marks, but beat predicting no change between like cases. Against 36 measured valence offsets at insulators, HSE06 was 0.73 eV off on average (36% of their size), mostly too low. That missed our marks, but beat predicting no change between like cases. HSE06's isotropic hyperfine couplings were a median of 22% from 9 measured ones. That missed our marks, but beat predicting no change between like cases. No vacancy was annealed. An ionic glass can close up around an ionised one, so charge +2 may reach lower forms, which would raise its levels. In two bulk cells of amorphous IGZO, anneals gained 0.5 to 0.9 eV, though much of that may have been the glass's own ageing."], "members": [{"member": "5.1 Å into the amorphous Al₂O₃ from interface 2, orthorhombic Hf₀.₅Zr₀.₅O₂(100) over amorphous Al₂O₃ (at O226, which was bonded to three Al)", "HSE06": 3.24, "HISS": 2.97, "r²SCAN": 4.26}, {"member": "3.9 Å into the amorphous Al₂O₃ from interface 2, orthorhombic Hf₀.₅Zr₀.₅O₂(100) over amorphous Al₂O₃ (at O229, which was bonded to three Al)", "note": "In r²SCAN charge +2 lies 0.44 eV lower, by its relaxation alone, once the defect has moved to a site nearby, which isn't counted here. In HSE06 these atoms have left their sites in the clean stack, by up to 1.8 Å: in charge +2, Al191. The energies and levels of such a charge include that rearrangement. In HSE06's charge +2 the stack has rebonded well beyond the defect, and an atom over 5 Å away has moved by over 1 Å. Its energy and levels include that rearrangement. In a cell of twice the area, charge 0 relaxed to other bonds, which is part of its change there. In HSE06's charge +2 the atoms that have moved or rebonded reach nearly or right across the cell, so that form may need its own periodic images. ", "HSE06": 2.96, "HISS": 2.73, "r²SCAN": 3.96}, {"member": "2.9 Å into the amorphous Al₂O₃ from interface 2, orthorhombic Hf₀.₅Zr₀.₅O₂(100) over amorphous Al₂O₃ (at O208, which was bonded to three Al)", "HSE06": 1.87, "HISS": 1.56, "r²SCAN": 2.93}, {"member": "1.9 Å into the amorphous Al₂O₃ from interface 2, orthorhombic Hf₀.₅Zr₀.₅O₂(100) over amorphous Al₂O₃ (at O259, which was bonded to three Al)", "note": "In HSE06's charge +1 and 0 the atoms that have moved or rebonded reach nearly or right across the cell, so that form may need its own periodic images. ", "HSE06": 3.43, "HISS": 3.25, "r²SCAN": 4.31}, {"member": "1.0 Å into the amorphous Al₂O₃ from interface 2, orthorhombic Hf₀.₅Zr₀.₅O₂(100) over amorphous Al₂O₃ (at O148, which was bonded to two Al and one Zr)", "HSE06": 2.58, "HISS": 2.32, "r²SCAN": 3.62}, {"member": "0.1 Å into the amorphous Al₂O₃ from interface 2, orthorhombic Hf₀.₅Zr₀.₅O₂(100) over amorphous Al₂O₃ (at O246, which was bonded to two Al, one Hf and one Zr)", "note": "In charge 0 the atoms ended in different forms in HSE06 and r²SCAN, so part of their difference is one of structure.", "HSE06": 1.74, "HISS": 1.52, "r²SCAN": 2.67}, {"member": "0.1 Å into the orthorhombic Hf₀.₅Zr₀.₅O₂ from interface 2, orthorhombic Hf₀.₅Zr₀.₅O₂(100) over amorphous Al₂O₃ (at O142, which was bonded to one Al, one Hf and one Zr)", "HSE06": 2.38, "HISS": 2.1, "r²SCAN": 3.42}, {"member": "2.1 Å into the orthorhombic Hf₀.₅Zr₀.₅O₂ from interface 2, orthorhombic Hf₀.₅Zr₀.₅O₂(100) over amorphous Al₂O₃ (at O121, which was bonded to two Zr and one Hf)", "HSE06": 2.21, "HISS": 1.98, "r²SCAN": 3.17}, {"member": "2.8 Å into the orthorhombic Hf₀.₅Zr₀.₅O₂ from interface 2, orthorhombic Hf₀.₅Zr₀.₅O₂(100) over amorphous Al₂O₃ (at O105, which was bonded to two Hf and two Zr)", "HSE06": 2.13, "HISS": 1.9, "r²SCAN": 3.11}, {"member": "4.6 Å into the orthorhombic Hf₀.₅Zr₀.₅O₂ from interface 2, orthorhombic Hf₀.₅Zr₀.₅O₂(100) over amorphous Al₂O₃ (at O87, which was bonded to two Zr and one Hf)", "HSE06": 2.4, "HISS": 2.18, "r²SCAN": 3.39}, {"member": "5.8 Å into the orthorhombic Hf₀.₅Zr₀.₅O₂ from interface 2, orthorhombic Hf₀.₅Zr₀.₅O₂(100) over amorphous Al₂O₃ (at O59, which was bonded to two Hf and one Zr)", "HSE06": 2.36, "HISS": 2.13, "r²SCAN": 3.37}], "agreement": {"margin": 0.05, "all methods": {"on_each_member's_sign": {"agree": 11, "disagree": 0}, "on_each_pair's_order": {"agree": 50, "disagree": 0, "too_close_to_tell": 5}}, "HISS against HSE06": {"on_each_member's_sign": {"agree": 11, "disagree": 0}, "on_each_pair's_order": {"agree": 51, "disagree": 0, "too_close_to_tell": 4}, "mean_difference": -0.242, "mean_absolute_difference_as_percent_of_the_mean_size": 9.7, "mean_absolute_difference_in_changes_between_members_as_percent_of_their_mean_size": 6.4}, "r²SCAN against HSE06": {"on_each_member's_sign": {"agree": 11, "disagree": 0}, "on_each_pair's_order": {"agree": 51, "disagree": 0, "too_close_to_tell": 4}, "mean_difference": 0.992, "mean_absolute_difference_as_percent_of_the_mean_size": 40.0, "mean_absolute_difference_in_changes_between_members_as_percent_of_their_mean_size": 9.8}}}, {"quantity": "the formation energy of charge 0, in eV, with atoms exchanged with their elements", "methods_and_checks": ["Plane-wave PAW DFT, with waves that fade out about a cutoff of 510 eV and end at 561, the one k-point (¼, ¼, ¼) and 0.01 eV of Gaussian smearing. The meta-GGA r²SCAN and the screened hybrid HSE06 each relaxed all the atoms, at a fixed lattice. Each cell is a periodic stack of 200 to 350 atoms or so, and a charge's images are corrected for in a model of layered dielectrics. Each charge has the lowest form that a search found near that site with the charge kept at the defect. Where a level lies outside the stack's gap, one of its charges is only metastable, and may lie several eV over a form that gives its carrier to the bands. A layer's band edges are calculated apart, in the same functional on a k-mesh, and lined up by the potential at its inner atoms. They are the bulk material's, and lack a thin layer's confinement, though a monolayer's are those of the lone sheet. A crystal's have r²SCAN's shift from spin–orbit coupling, which nothing else has, and a glass's lie in the tails of its bands. Against 10 measured levels of dangling bonds at Si and SiC under SiO₂, HSE06 was 0.58 eV off on average (28% of the gap). That failed our check, as it did no better between like cases than predicting no change. On Si its +1/0 levels were on average 0.31 eV too low (28%), and its 0/−1 levels 0.13 eV too high (12%). On SiC those of a C adatom over a second-layer C, which may not be the measured centre, were 2.01 eV too high (62%). Against 46 measured levels of main-group defects in bulk crystals, placed in the middle of such stacks' channels, HSE06 gave a value for 43, and was 0.13 eV off on average (7% of the gap). That missed our marks, but beat predicting no change between like cases. Against 24 measured levels of transition metals placed likewise, HSE06 was 0.18 eV off on average (13% of the gap). That passed our check. Against 9 measured levels in insulators, which are less surely assigned, HSE06 gave a value for 7, and was 0.54 eV off on average (8% of the insulator's calculated gap), mostly too low. That missed our marks, but beat predicting no change between like cases. Against 36 measured valence offsets at insulators, HSE06 was 0.73 eV off on average (36% of their size), mostly too low. That missed our marks, but beat predicting no change between like cases. HSE06's isotropic hyperfine couplings were a median of 22% from 9 measured ones. That missed our marks, but beat predicting no change between like cases. No vacancy was annealed. An ionic glass can close up around an ionised one, so charge +2 may reach lower forms, which would raise its levels. In two bulk cells of amorphous IGZO, anneals gained 0.5 to 0.9 eV, though much of that may have been the glass's own ageing."], "members": [{"member": "5.1 Å into the amorphous Al₂O₃ from interface 2, orthorhombic Hf₀.₅Zr₀.₅O₂(100) over amorphous Al₂O₃ (at O226, which was bonded to three Al)", "HSE06": 6.43, "HISS": 6.91, "r²SCAN": 6.73}, {"member": "3.9 Å into the amorphous Al₂O₃ from interface 2, orthorhombic Hf₀.₅Zr₀.₅O₂(100) over amorphous Al₂O₃ (at O229, which was bonded to three Al)", "note": "In r²SCAN charge +2 lies 0.44 eV lower, by its relaxation alone, once the defect has moved to a site nearby, which isn't counted here. In HSE06 these atoms have left their sites in the clean stack, by up to 1.8 Å: in charge +2, Al191. The energies and levels of such a charge include that rearrangement. In HSE06's charge +2 the stack has rebonded well beyond the defect, and an atom over 5 Å away has moved by over 1 Å. Its energy and levels include that rearrangement. In a cell of twice the area, charge 0 relaxed to other bonds, which is part of its change there. In HSE06's charge +2 the atoms that have moved or rebonded reach nearly or right across the cell, so that form may need its own periodic images. ", "HSE06": 6.4, "HISS": 6.94, "r²SCAN": 6.7}, {"member": "2.9 Å into the amorphous Al₂O₃ from interface 2, orthorhombic Hf₀.₅Zr₀.₅O₂(100) over amorphous Al₂O₃ (at O208, which was bonded to three Al)", "HSE06": 5.77, "HISS": 6.12, "r²SCAN": 6.21}, {"member": "1.9 Å into the amorphous Al₂O₃ from interface 2, orthorhombic Hf₀.₅Zr₀.₅O₂(100) over amorphous Al₂O₃ (at O259, which was bonded to three Al)", "note": "In HSE06's charge +1 and 0 the atoms that have moved or rebonded reach nearly or right across the cell, so that form may need its own periodic images. ", "HSE06": 6.44, "HISS": 6.97, "r²SCAN": 6.69}, {"member": "1.0 Å into the amorphous Al₂O₃ from interface 2, orthorhombic Hf₀.₅Zr₀.₅O₂(100) over amorphous Al₂O₃ (at O148, which was bonded to two Al and one Zr)", "HSE06": 6.35, "HISS": 6.82, "r²SCAN": 6.64}, {"member": "0.1 Å into the amorphous Al₂O₃ from interface 2, orthorhombic Hf₀.₅Zr₀.₅O₂(100) over amorphous Al₂O₃ (at O246, which was bonded to two Al, one Hf and one Zr)", "note": "In charge 0 the atoms ended in different forms in HSE06 and r²SCAN, so part of their difference is one of structure.", "HSE06": 5.8, "HISS": 6.3, "r²SCAN": 6.05}, {"member": "0.1 Å into the orthorhombic Hf₀.₅Zr₀.₅O₂ from interface 2, orthorhombic Hf₀.₅Zr₀.₅O₂(100) over amorphous Al₂O₃ (at O142, which was bonded to one Al, one Hf and one Zr)", "HSE06": 6.34, "HISS": 6.84, "r²SCAN": 6.64}, {"member": "2.1 Å into the orthorhombic Hf₀.₅Zr₀.₅O₂ from interface 2, orthorhombic Hf₀.₅Zr₀.₅O₂(100) over amorphous Al₂O₃ (at O121, which was bonded to two Zr and one Hf)", "HSE06": 6.14, "HISS": 6.56, "r²SCAN": 6.36}, {"member": "2.8 Å into the orthorhombic Hf₀.₅Zr₀.₅O₂ from interface 2, orthorhombic Hf₀.₅Zr₀.₅O₂(100) over amorphous Al₂O₃ (at O105, which was bonded to two Hf and two Zr)", "HSE06": 6.04, "HISS": 6.48, "r²SCAN": 6.28}, {"member": "4.6 Å into the orthorhombic Hf₀.₅Zr₀.₅O₂ from interface 2, orthorhombic Hf₀.₅Zr₀.₅O₂(100) over amorphous Al₂O₃ (at O87, which was bonded to two Zr and one Hf)", "HSE06": 6.49, "HISS": 6.92, "r²SCAN": 6.74}, {"member": "5.8 Å into the orthorhombic Hf₀.₅Zr₀.₅O₂ from interface 2, orthorhombic Hf₀.₅Zr₀.₅O₂(100) over amorphous Al₂O₃ (at O59, which was bonded to two Hf and one Zr)", "HSE06": 6.49, "HISS": 6.91, "r²SCAN": 6.75}], "agreement": {"margin": 0.05, "all methods": {"on_each_member's_sign": {"agree": 11, "disagree": 0}, "on_each_pair's_order": {"agree": 40, "disagree": 2, "too_close_to_tell": 13}}, "HISS against HSE06": {"on_each_member's_sign": {"agree": 11, "disagree": 0}, "on_each_pair's_order": {"agree": 42, "disagree": 0, "too_close_to_tell": 13}, "mean_difference": 0.462, "mean_absolute_difference_as_percent_of_the_mean_size": 7.4, "mean_absolute_difference_in_changes_between_members_as_percent_of_their_mean_size": 22.1}, "r²SCAN against HSE06": {"on_each_member's_sign": {"agree": 11, "disagree": 0}, "on_each_pair's_order": {"agree": 40, "disagree": 0, "too_close_to_tell": 15}, "mean_difference": 0.282, "mean_absolute_difference_as_percent_of_the_mean_size": 4.5, "mean_absolute_difference_in_changes_between_members_as_percent_of_their_mean_size": 19.9}}}, {"quantity": "the level 0/−1, in eV over the valence edge of orthorhombic Hf₀.₅Zr₀.₅O₂", "methods_and_checks": ["Plane-wave PAW DFT, with waves that fade out about a cutoff of 510 eV and end at 561, the one k-point (¼, ¼, ¼) and 0.01 eV of Gaussian smearing. The meta-GGA r²SCAN and the screened hybrid HSE06 each relaxed all the atoms, at a fixed lattice. Each cell is a periodic stack of 200 to 350 atoms or so, and a charge's images are corrected for in a model of layered dielectrics. Each charge has the lowest form that a search found near that site with the charge kept at the defect. Where a level lies outside the stack's gap, one of its charges is only metastable, and may lie several eV over a form that gives its carrier to the bands. A layer's band edges are calculated apart, in the same functional on a k-mesh, and lined up by the potential at its inner atoms. They are the bulk material's, and lack a thin layer's confinement, though a monolayer's are those of the lone sheet. A crystal's have r²SCAN's shift from spin–orbit coupling, which nothing else has, and a glass's lie in the tails of its bands. Against 10 measured levels of dangling bonds at Si and SiC under SiO₂, HSE06 was 0.58 eV off on average (28% of the gap). That failed our check, as it did no better between like cases than predicting no change. On Si its +1/0 levels were on average 0.31 eV too low (28%), and its 0/−1 levels 0.13 eV too high (12%). On SiC those of a C adatom over a second-layer C, which may not be the measured centre, were 2.01 eV too high (62%). Against 46 measured levels of main-group defects in bulk crystals, placed in the middle of such stacks' channels, HSE06 gave a value for 43, and was 0.13 eV off on average (7% of the gap). That missed our marks, but beat predicting no change between like cases. Against 24 measured levels of transition metals placed likewise, HSE06 was 0.18 eV off on average (13% of the gap). That passed our check. Against 9 measured levels in insulators, which are less surely assigned, HSE06 gave a value for 7, and was 0.54 eV off on average (8% of the insulator's calculated gap), mostly too low. That missed our marks, but beat predicting no change between like cases. Against 36 measured valence offsets at insulators, HSE06 was 0.73 eV off on average (36% of their size), mostly too low. That missed our marks, but beat predicting no change between like cases. HSE06's isotropic hyperfine couplings were a median of 22% from 9 measured ones. That missed our marks, but beat predicting no change between like cases. No vacancy was annealed. An ionic glass can close up around an ionised one, so charge +2 may reach lower forms, which would raise its levels. In two bulk cells of amorphous IGZO, anneals gained 0.5 to 0.9 eV, though much of that may have been the glass's own ageing."], "members": [{"member": "0.1 Å into the amorphous Al₂O₃ from interface 2, orthorhombic Hf₀.₅Zr₀.₅O₂(100) over amorphous Al₂O₃ (at O246, which was bonded to two Al, one Hf and one Zr)", "note": "In charge 0 the atoms ended in different forms in HSE06 and r²SCAN, so part of their difference is one of structure.", "HSE06": 5.0, "HISS": 5.67, "TASK": 4.68, "r²SCAN": 4.15}, {"member": "2.1 Å into the orthorhombic Hf₀.₅Zr₀.₅O₂ from interface 2, orthorhombic Hf₀.₅Zr₀.₅O₂(100) over amorphous Al₂O₃ (at O121, which was bonded to two Zr and one Hf)", "note": "In HSE06 these two charges are never the lowest together.", "HSE06": 5.14, "HISS": 5.91, "TASK": 4.75, "r²SCAN": 4.28}, {"member": "2.8 Å into the orthorhombic Hf₀.₅Zr₀.₅O₂ from interface 2, orthorhombic Hf₀.₅Zr₀.₅O₂(100) over amorphous Al₂O₃ (at O105, which was bonded to two Hf and two Zr)", "HSE06": 5.17, "HISS": 5.92, "TASK": 4.78, "r²SCAN": 4.31}, {"member": "4.6 Å into the orthorhombic Hf₀.₅Zr₀.₅O₂ from interface 2, orthorhombic Hf₀.₅Zr₀.₅O₂(100) over amorphous Al₂O₃ (at O87, which was bonded to two Zr and one Hf)", "note": "In HSE06 these two charges are never the lowest together.", "HSE06": 5.21, "HISS": 5.99, "TASK": 4.8, "r²SCAN": 4.34}], "agreement": {"margin": 0.05, "HISS against HSE06": {"on_each_member's_sign": {"agree": 4, "disagree": 0}, "on_each_pair's_order": {"agree": 4, "disagree": 0, "too_close_to_tell": 2}, "mean_difference": 0.743, "mean_absolute_difference_as_percent_of_the_mean_size": 14.5, "mean_absolute_difference_in_changes_between_members_as_percent_of_their_mean_size": 53.0}, "TASK against HSE06": {"on_each_member's_sign": {"agree": 4, "disagree": 0}, "on_each_pair's_order": {"agree": 3, "disagree": 0, "too_close_to_tell": 3}, "mean_difference": -0.377, "mean_absolute_difference_as_percent_of_the_mean_size": 7.4, "mean_absolute_difference_in_changes_between_members_as_percent_of_their_mean_size": 40.9}, "r²SCAN against HSE06": {"on_each_member's_sign": {"agree": 4, "disagree": 0}, "on_each_pair's_order": {"agree": 4, "disagree": 0, "too_close_to_tell": 2}, "mean_difference": -0.86, "mean_absolute_difference_as_percent_of_the_mean_size": 16.8, "mean_absolute_difference_in_changes_between_members_as_percent_of_their_mean_size": 9.1}}}, {"quantity": "the level −1/−2, in eV over the valence edge of orthorhombic Hf₀.₅Zr₀.₅O₂", "methods_and_checks": ["Plane-wave PAW DFT, with waves that fade out about a cutoff of 510 eV and end at 561, the one k-point (¼, ¼, ¼) and 0.01 eV of Gaussian smearing. The meta-GGA r²SCAN and the screened hybrid HSE06 each relaxed all the atoms, at a fixed lattice. Each cell is a periodic stack of 200 to 350 atoms or so, and a charge's images are corrected for in a model of layered dielectrics. Each charge has the lowest form that a search found near that site with the charge kept at the defect. Where a level lies outside the stack's gap, one of its charges is only metastable, and may lie several eV over a form that gives its carrier to the bands. A layer's band edges are calculated apart, in the same functional on a k-mesh, and lined up by the potential at its inner atoms. They are the bulk material's, and lack a thin layer's confinement, though a monolayer's are those of the lone sheet. A crystal's have r²SCAN's shift from spin–orbit coupling, which nothing else has, and a glass's lie in the tails of its bands. Against 10 measured levels of dangling bonds at Si and SiC under SiO₂, HSE06 was 0.58 eV off on average (28% of the gap). That failed our check, as it did no better between like cases than predicting no change. On Si its +1/0 levels were on average 0.31 eV too low (28%), and its 0/−1 levels 0.13 eV too high (12%). On SiC those of a C adatom over a second-layer C, which may not be the measured centre, were 2.01 eV too high (62%). Against 46 measured levels of main-group defects in bulk crystals, placed in the middle of such stacks' channels, HSE06 gave a value for 43, and was 0.13 eV off on average (7% of the gap). That missed our marks, but beat predicting no change between like cases. Against 24 measured levels of transition metals placed likewise, HSE06 was 0.18 eV off on average (13% of the gap). That passed our check. Against 9 measured levels in insulators, which are less surely assigned, HSE06 gave a value for 7, and was 0.54 eV off on average (8% of the insulator's calculated gap), mostly too low. That missed our marks, but beat predicting no change between like cases. Against 36 measured valence offsets at insulators, HSE06 was 0.73 eV off on average (36% of their size), mostly too low. That missed our marks, but beat predicting no change between like cases. HSE06's isotropic hyperfine couplings were a median of 22% from 9 measured ones. That missed our marks, but beat predicting no change between like cases. No vacancy was annealed. An ionic glass can close up around an ionised one, so charge +2 may reach lower forms, which would raise its levels. In two bulk cells of amorphous IGZO, anneals gained 0.5 to 0.9 eV, though much of that may have been the glass's own ageing."], "members": [{"member": "0.1 Å into the amorphous Al₂O₃ from interface 2, orthorhombic Hf₀.₅Zr₀.₅O₂(100) over amorphous Al₂O₃ (at O246, which was bonded to two Al, one Hf and one Zr)", "note": "In charge 0 the atoms ended in different forms in HSE06 and r²SCAN, so part of their difference is one of structure.", "HSE06": 5.32, "HISS": 6.13, "TASK": 5.01, "r²SCAN": 4.47}, {"member": "2.1 Å into the orthorhombic Hf₀.₅Zr₀.₅O₂ from interface 2, orthorhombic Hf₀.₅Zr₀.₅O₂(100) over amorphous Al₂O₃ (at O121, which was bonded to two Zr and one Hf)", "note": "In HSE06 these two charges are never the lowest together.", "HSE06": 5.04, "HISS": 5.81, "TASK": 4.72, "r²SCAN": 4.26}, {"member": "2.8 Å into the orthorhombic Hf₀.₅Zr₀.₅O₂ from interface 2, orthorhombic Hf₀.₅Zr₀.₅O₂(100) over amorphous Al₂O₃ (at O105, which was bonded to two Hf and two Zr)", "HSE06": 5.45, "HISS": 6.25, "TASK": 5.08, "r²SCAN": 4.62}, {"member": "4.6 Å into the orthorhombic Hf₀.₅Zr₀.₅O₂ from interface 2, orthorhombic Hf₀.₅Zr₀.₅O₂(100) over amorphous Al₂O₃ (at O87, which was bonded to two Zr and one Hf)", "note": "In HSE06 these two charges are never the lowest together.", "HSE06": 5.06, "HISS": 5.82, "TASK": 4.7, "r²SCAN": 4.27}], "agreement": {"margin": 0.05, "HISS against HSE06": {"on_each_member's_sign": {"agree": 4, "disagree": 0}, "on_each_pair's_order": {"agree": 5, "disagree": 0, "too_close_to_tell": 1}, "mean_difference": 0.785, "mean_absolute_difference_as_percent_of_the_mean_size": 15.0, "mean_absolute_difference_in_changes_between_members_as_percent_of_their_mean_size": 12.1}, "TASK against HSE06": {"on_each_member's_sign": {"agree": 4, "disagree": 0}, "on_each_pair's_order": {"agree": 5, "disagree": 0, "too_close_to_tell": 1}, "mean_difference": -0.34, "mean_absolute_difference_as_percent_of_the_mean_size": 6.5, "mean_absolute_difference_in_changes_between_members_as_percent_of_their_mean_size": 14.8}, "r²SCAN against HSE06": {"on_each_member's_sign": {"agree": 4, "disagree": 0}, "on_each_pair's_order": {"agree": 5, "disagree": 0, "too_close_to_tell": 1}, "mean_difference": -0.813, "mean_absolute_difference_as_percent_of_the_mean_size": 15.6, "mean_absolute_difference_in_changes_between_members_as_percent_of_their_mean_size": 16.8}}}, {"quantity": "the formation energy of charge −1, in eV, with atoms exchanged with their elements and the Fermi level at the valence edge of orthorhombic Hf₀.₅Zr₀.₅O₂", "methods_and_checks": ["Plane-wave PAW DFT, with waves that fade out about a cutoff of 510 eV and end at 561, the one k-point (¼, ¼, ¼) and 0.01 eV of Gaussian smearing. The meta-GGA r²SCAN and the screened hybrid HSE06 each relaxed all the atoms, at a fixed lattice. Each cell is a periodic stack of 200 to 350 atoms or so, and a charge's images are corrected for in a model of layered dielectrics. Each charge has the lowest form that a search found near that site with the charge kept at the defect. Where a level lies outside the stack's gap, one of its charges is only metastable, and may lie several eV over a form that gives its carrier to the bands. A layer's band edges are calculated apart, in the same functional on a k-mesh, and lined up by the potential at its inner atoms. They are the bulk material's, and lack a thin layer's confinement, though a monolayer's are those of the lone sheet. A crystal's have r²SCAN's shift from spin–orbit coupling, which nothing else has, and a glass's lie in the tails of its bands. Against 10 measured levels of dangling bonds at Si and SiC under SiO₂, HSE06 was 0.58 eV off on average (28% of the gap). That failed our check, as it did no better between like cases than predicting no change. On Si its +1/0 levels were on average 0.31 eV too low (28%), and its 0/−1 levels 0.13 eV too high (12%). On SiC those of a C adatom over a second-layer C, which may not be the measured centre, were 2.01 eV too high (62%). Against 46 measured levels of main-group defects in bulk crystals, placed in the middle of such stacks' channels, HSE06 gave a value for 43, and was 0.13 eV off on average (7% of the gap). That missed our marks, but beat predicting no change between like cases. Against 24 measured levels of transition metals placed likewise, HSE06 was 0.18 eV off on average (13% of the gap). That passed our check. Against 9 measured levels in insulators, which are less surely assigned, HSE06 gave a value for 7, and was 0.54 eV off on average (8% of the insulator's calculated gap), mostly too low. That missed our marks, but beat predicting no change between like cases. Against 36 measured valence offsets at insulators, HSE06 was 0.73 eV off on average (36% of their size), mostly too low. That missed our marks, but beat predicting no change between like cases. HSE06's isotropic hyperfine couplings were a median of 22% from 9 measured ones. That missed our marks, but beat predicting no change between like cases. No vacancy was annealed. An ionic glass can close up around an ionised one, so charge +2 may reach lower forms, which would raise its levels. In two bulk cells of amorphous IGZO, anneals gained 0.5 to 0.9 eV, though much of that may have been the glass's own ageing."], "members": [{"member": "0.1 Å into the amorphous Al₂O₃ from interface 2, orthorhombic Hf₀.₅Zr₀.₅O₂(100) over amorphous Al₂O₃ (at O246, which was bonded to two Al, one Hf and one Zr)", "note": "In charge 0 the atoms ended in different forms in HSE06 and r²SCAN, so part of their difference is one of structure.", "HSE06": 10.79, "HISS": 11.97, "r²SCAN": 10.2}, {"member": "2.1 Å into the orthorhombic Hf₀.₅Zr₀.₅O₂ from interface 2, orthorhombic Hf₀.₅Zr₀.₅O₂(100) over amorphous Al₂O₃ (at O121, which was bonded to two Zr and one Hf)", "HSE06": 11.28, "HISS": 12.48, "r²SCAN": 10.64}, {"member": "2.8 Å into the orthorhombic Hf₀.₅Zr₀.₅O₂ from interface 2, orthorhombic Hf₀.₅Zr₀.₅O₂(100) over amorphous Al₂O₃ (at O105, which was bonded to two Hf and two Zr)", "HSE06": 11.2, "HISS": 12.41, "r²SCAN": 10.59}, {"member": "4.6 Å into the orthorhombic Hf₀.₅Zr₀.₅O₂ from interface 2, orthorhombic Hf₀.₅Zr₀.₅O₂(100) over amorphous Al₂O₃ (at O87, which was bonded to two Zr and one Hf)", "HSE06": 11.7, "HISS": 12.91, "r²SCAN": 11.08}], "agreement": {"margin": 0.05, "all methods": {"on_each_member's_sign": {"agree": 4, "disagree": 0}, "on_each_pair's_order": {"agree": 5, "disagree": 0, "too_close_to_tell": 1}}, "HISS against HSE06": {"on_each_member's_sign": {"agree": 4, "disagree": 0}, "on_each_pair's_order": {"agree": 6, "disagree": 0}, "mean_difference": 1.2, "mean_absolute_difference_as_percent_of_the_mean_size": 10.7, "mean_absolute_difference_in_changes_between_members_as_percent_of_their_mean_size": 3.6}, "r²SCAN against HSE06": {"on_each_member's_sign": {"agree": 4, "disagree": 0}, "on_each_pair's_order": {"agree": 5, "disagree": 0, "too_close_to_tell": 1}, "mean_difference": -0.615, "mean_absolute_difference_as_percent_of_the_mean_size": 5.5, "mean_absolute_difference_in_changes_between_members_as_percent_of_their_mean_size": 5.7}}}, {"quantity": "the formation energy of charge −2, in eV, with atoms exchanged with their elements and the Fermi level at the valence edge of orthorhombic Hf₀.₅Zr₀.₅O₂", "methods_and_checks": ["Plane-wave PAW DFT, with waves that fade out about a cutoff of 510 eV and end at 561, the one k-point (¼, ¼, ¼) and 0.01 eV of Gaussian smearing. The meta-GGA r²SCAN and the screened hybrid HSE06 each relaxed all the atoms, at a fixed lattice. Each cell is a periodic stack of 200 to 350 atoms or so, and a charge's images are corrected for in a model of layered dielectrics. Each charge has the lowest form that a search found near that site with the charge kept at the defect. Where a level lies outside the stack's gap, one of its charges is only metastable, and may lie several eV over a form that gives its carrier to the bands. A layer's band edges are calculated apart, in the same functional on a k-mesh, and lined up by the potential at its inner atoms. They are the bulk material's, and lack a thin layer's confinement, though a monolayer's are those of the lone sheet. A crystal's have r²SCAN's shift from spin–orbit coupling, which nothing else has, and a glass's lie in the tails of its bands. Against 10 measured levels of dangling bonds at Si and SiC under SiO₂, HSE06 was 0.58 eV off on average (28% of the gap). That failed our check, as it did no better between like cases than predicting no change. On Si its +1/0 levels were on average 0.31 eV too low (28%), and its 0/−1 levels 0.13 eV too high (12%). On SiC those of a C adatom over a second-layer C, which may not be the measured centre, were 2.01 eV too high (62%). Against 46 measured levels of main-group defects in bulk crystals, placed in the middle of such stacks' channels, HSE06 gave a value for 43, and was 0.13 eV off on average (7% of the gap). That missed our marks, but beat predicting no change between like cases. Against 24 measured levels of transition metals placed likewise, HSE06 was 0.18 eV off on average (13% of the gap). That passed our check. Against 9 measured levels in insulators, which are less surely assigned, HSE06 gave a value for 7, and was 0.54 eV off on average (8% of the insulator's calculated gap), mostly too low. That missed our marks, but beat predicting no change between like cases. Against 36 measured valence offsets at insulators, HSE06 was 0.73 eV off on average (36% of their size), mostly too low. That missed our marks, but beat predicting no change between like cases. HSE06's isotropic hyperfine couplings were a median of 22% from 9 measured ones. That missed our marks, but beat predicting no change between like cases. No vacancy was annealed. An ionic glass can close up around an ionised one, so charge +2 may reach lower forms, which would raise its levels. In two bulk cells of amorphous IGZO, anneals gained 0.5 to 0.9 eV, though much of that may have been the glass's own ageing."], "members": [{"member": "0.1 Å into the amorphous Al₂O₃ from interface 2, orthorhombic Hf₀.₅Zr₀.₅O₂(100) over amorphous Al₂O₃ (at O246, which was bonded to two Al, one Hf and one Zr)", "note": "In charge 0 the atoms ended in different forms in HSE06 and r²SCAN, so part of their difference is one of structure.", "HSE06": 16.11, "HISS": 18.1, "r²SCAN": 14.67}, {"member": "2.1 Å into the orthorhombic Hf₀.₅Zr₀.₅O₂ from interface 2, orthorhombic Hf₀.₅Zr₀.₅O₂(100) over amorphous Al₂O₃ (at O121, which was bonded to two Zr and one Hf)", "HSE06": 16.32, "HISS": 18.28, "r²SCAN": 14.9}, {"member": "2.8 Å into the orthorhombic Hf₀.₅Zr₀.₅O₂ from interface 2, orthorhombic Hf₀.₅Zr₀.₅O₂(100) over amorphous Al₂O₃ (at O105, which was bonded to two Hf and two Zr)", "HSE06": 16.66, "HISS": 18.66, "r²SCAN": 15.21}, {"member": "4.6 Å into the orthorhombic Hf₀.₅Zr₀.₅O₂ from interface 2, orthorhombic Hf₀.₅Zr₀.₅O₂(100) over amorphous Al₂O₃ (at O87, which was bonded to two Zr and one Hf)", "HSE06": 16.77, "HISS": 18.74, "r²SCAN": 15.35}], "agreement": {"margin": 0.05, "all methods": {"on_each_member's_sign": {"agree": 4, "disagree": 0}, "on_each_pair's_order": {"agree": 6, "disagree": 0}}, "HISS against HSE06": {"on_each_member's_sign": {"agree": 4, "disagree": 0}, "on_each_pair's_order": {"agree": 6, "disagree": 0}, "mean_difference": 1.98, "mean_absolute_difference_as_percent_of_the_mean_size": 12.0, "mean_absolute_difference_in_changes_between_members_as_percent_of_their_mean_size": 6.0}, "r²SCAN against HSE06": {"on_each_member's_sign": {"agree": 4, "disagree": 0}, "on_each_pair's_order": {"agree": 6, "disagree": 0}, "mean_difference": -1.43, "mean_absolute_difference_as_percent_of_the_mean_size": 8.7, "mean_absolute_difference_in_changes_between_members_as_percent_of_their_mean_size": 4.7}}}, {"quantity": "the level 0/−2, in eV over the valence edge of orthorhombic Hf₀.₅Zr₀.₅O₂", "methods_and_checks": ["Plane-wave PAW DFT, with waves that fade out about a cutoff of 510 eV and end at 561, the one k-point (¼, ¼, ¼) and 0.01 eV of Gaussian smearing. The meta-GGA r²SCAN and the screened hybrid HSE06 each relaxed all the atoms, at a fixed lattice. Each cell is a periodic stack of 200 to 350 atoms or so, and a charge's images are corrected for in a model of layered dielectrics. Each charge has the lowest form that a search found near that site with the charge kept at the defect. Where a level lies outside the stack's gap, one of its charges is only metastable, and may lie several eV over a form that gives its carrier to the bands. A layer's band edges are calculated apart, in the same functional on a k-mesh, and lined up by the potential at its inner atoms. They are the bulk material's, and lack a thin layer's confinement, though a monolayer's are those of the lone sheet. A crystal's have r²SCAN's shift from spin–orbit coupling, which nothing else has, and a glass's lie in the tails of its bands. Against 10 measured levels of dangling bonds at Si and SiC under SiO₂, HSE06 was 0.58 eV off on average (28% of the gap). That failed our check, as it did no better between like cases than predicting no change. On Si its +1/0 levels were on average 0.31 eV too low (28%), and its 0/−1 levels 0.13 eV too high (12%). On SiC those of a C adatom over a second-layer C, which may not be the measured centre, were 2.01 eV too high (62%). Against 46 measured levels of main-group defects in bulk crystals, placed in the middle of such stacks' channels, HSE06 gave a value for 43, and was 0.13 eV off on average (7% of the gap). That missed our marks, but beat predicting no change between like cases. Against 24 measured levels of transition metals placed likewise, HSE06 was 0.18 eV off on average (13% of the gap). That passed our check. Against 9 measured levels in insulators, which are less surely assigned, HSE06 gave a value for 7, and was 0.54 eV off on average (8% of the insulator's calculated gap), mostly too low. That missed our marks, but beat predicting no change between like cases. Against 36 measured valence offsets at insulators, HSE06 was 0.73 eV off on average (36% of their size), mostly too low. That missed our marks, but beat predicting no change between like cases. HSE06's isotropic hyperfine couplings were a median of 22% from 9 measured ones. That missed our marks, but beat predicting no change between like cases. No vacancy was annealed. An ionic glass can close up around an ionised one, so charge +2 may reach lower forms, which would raise its levels. In two bulk cells of amorphous IGZO, anneals gained 0.5 to 0.9 eV, though much of that may have been the glass's own ageing."], "members": [{"member": "2.1 Å into the orthorhombic Hf₀.₅Zr₀.₅O₂ from interface 2, orthorhombic Hf₀.₅Zr₀.₅O₂(100) over amorphous Al₂O₃ (at O121, which was bonded to two Zr and one Hf)", "HSE06": 5.09, "HISS": 5.86, "TASK": 4.73, "r²SCAN": 4.27}, {"member": "4.6 Å into the orthorhombic Hf₀.₅Zr₀.₅O₂ from interface 2, orthorhombic Hf₀.₅Zr₀.₅O₂(100) over amorphous Al₂O₃ (at O87, which was bonded to two Zr and one Hf)", "HSE06": 5.14, "HISS": 5.91, "TASK": 4.75, "r²SCAN": 4.31}], "agreement": {"margin": 0.05, "HISS against HSE06": {"on_each_member's_sign": {"agree": 2, "disagree": 0}, "on_each_pair's_order": {"agree": 0, "disagree": 0, "too_close_to_tell": 1}, "mean_difference": 0.77, "mean_absolute_difference_as_percent_of_the_mean_size": 15.1, "mean_absolute_difference_in_changes_between_members_as_percent_of_their_mean_size": null}, "TASK against HSE06": {"on_each_member's_sign": {"agree": 2, "disagree": 0}, "on_each_pair's_order": {"agree": 0, "disagree": 0, "too_close_to_tell": 1}, "mean_difference": -0.375, "mean_absolute_difference_as_percent_of_the_mean_size": 7.3, "mean_absolute_difference_in_changes_between_members_as_percent_of_their_mean_size": null}, "r²SCAN against HSE06": {"on_each_member's_sign": {"agree": 2, "disagree": 0}, "on_each_pair's_order": {"agree": 0, "disagree": 0, "too_close_to_tell": 1}, "mean_difference": -0.825, "mean_absolute_difference_as_percent_of_the_mean_size": 16.1, "mean_absolute_difference_in_changes_between_members_as_percent_of_their_mean_size": null}}}]}